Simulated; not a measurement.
{"formula": "Mg2Au5Ge", "space_group": "Cmmm", "property": "orbital make-up of the electronic states", "method": {"name": "r²SCAN, with Löwdin's projections of the states", "program": "our DFT code", "known_error": "In our tests on 61 crystals, our DFT code and VASP agreed within 0.05 eV on a centre and 1 point on a share nine times in ten, but another choice of orbitals often changes a share by 10 to 60% of itself, and typically moves a centre by 0.1 eV, or by 0.3 for an early metal's d and 0.7 for a metal's p."}, "notes": ["Our DFT code projects the states on free atoms' orbitals, made orthogonal by Löwdin's method, and our own script averages over energy, so counts and shares are approximate.", "A shell's centre is the mean energy of the middle 80% of its filled states, over all its element's atoms, and its marks are the means around their 10% and 90% points. Its count includes its share of the bonds, so a formally empty shell has one too.", "Energies are from the Fermi level, and states are counted down to −12 eV, or −17 for Ge 4s and Ge 4p. A shell may have gaps between its marks, so its centre is a mean and needn't be a level. Weight in a distant band can pull a mark far out, and the centre too.", "Densities of states are of both spins, and are converged to about 5%, except beside narrow peaks and in dips. Those at the Fermi level are averaged over about 0.1 eV, so beside a steep edge they take in its tail.", "These states are calculated without spin–orbit coupling, which would split Au 5d."], "caution": "Some of these results are doubtful; see the notes after them.", "values": {"filled_shells": {"Au 5d": {"electrons_per_atom": 9.7, "centre_eV": -4.9, "lower_mark_eV": -6.5, "upper_mark_eV": -3.2}, "Ge 4s": {"electrons_per_atom": 1.8, "centre_eV": -8.32, "lower_mark_eV": -10.7, "upper_mark_eV": -1.6}, "Ge 4p": {"electrons_per_atom": 3.2, "centre_eV": -3.94, "lower_mark_eV": -7.2, "upper_mark_eV": -0.6}}, "states_at_the_fermi_level_per_eV_per_atom": 0.26, "mean_states_per_eV_per_atom_in_ranges_from_the_fermi_level": {"−1.5 to 0 eV": 0.34, "−0.3 to 0 eV": 0.3, "0 to 0.3 eV": 0.23, "0 to 1.5 eV": 0.29}, "shares_at_the_fermi_level_percent": {"Ge 4p": 21, "Au 5d": 18, "Ge 4s": 3, "the rest": 58}, "states_at_the_fermi_level_per_eV_per_atom_of_its_element": {"Au 5d": 0.073, "Ge 4s": 0.068, "Ge 4p": 0.43}}, "structure": {"cell": {"a": 7.904, "b": 8.402, "c": 4.203}, "sites": [["Mg", "4i", 0, 0.2646, 0], ["Au", "2c", 0.5, 0, 0.5], ["Au", "4f", 0.25, 0.25, 0.5], ["Au", "4g", 0.2374, 0, 0], ["Ge", "2d", 0, 0, 0.5]], "relaxed_in": "r²SCAN", "starting_structure": "a calculated one from the Alexandria database"}, "ground_state": {"method": "r²SCAN", "program": "our DFT code", "energy_above_hull_meV_per_atom": 93, "magnetic_order": "none"}, "notes_on_the_results": {"notes": ["Within 1.5 eV of the Fermi level the density of states, per eV and atom and averaged over about 0.1 eV, is highest (0.42) at −1.35 eV. Within 1.5 eV of the Fermi level it is lowest (0.23) at +0.15 eV.", "The rest of the states lies in shells that aren't named, such as most elements' outer s, or in no orbital, as between the atoms. At the Fermi level it is so large that the named shells are a poor description. Most metals' empty p shells aren't projected on, so their neighbours' counts and shares take in part of that weight."]}, "run_times": {"this_property": ["Our DFT code, r²SCAN single point with density of states (8 atoms, 324 k-points, 2,304-point k-mesh for the density of states): 20 s on 16 vCPUs (AMD EPYC)."]}}